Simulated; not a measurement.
{"formula": "Sr2Ta2O7", "space_group": "Cmcm", "property": "Seebeck coefficient against doping and temperature", "of": {"carriers": "electrons"}, "method": {"name": "Boltzmann equation at a constant relaxation time, on r²SCAN's bands with spin–orbit coupling", "program": "The DFT code and BoltzTraP2 26.3.1", "known_error": "In our only tests with gaps over 1 eV in r²SCAN, on three oxides and TiCoSb, whose gaps reach 2.2 eV, it fell short of all 14 measured coefficients, typically by a third. Our checks add no k-points between the lines that a note describes, so a value can occasionally be off by several times what they show, above all where many bands cross near an edge, as in a supercell."}, "notes": ["Each mass is that of one parabolic band with as many electrons and the same conductivity or Seebeck coefficient.", "While one sign of carrier conducts, the coefficient depends on how the relaxation time changes with energy, and not on its length. The second set of values has scattering in proportion to the density of states, which in doped crystals missed measurements by more, nearly always falling short, and sometimes had the wrong sign.", "Doping only moves the Fermi level in the static crystal's bands, which is crude at 10²¹ per cm³. Phonon drag and polarons are left out, and whether the crystal can be so doped or so heated isn't calculated.", "The remaining notes are on the crystal's structure and ground state.", "In a wide-gap oxide of Ti, V, Nb, Ta, Mo or W, the gap in r²SCAN is typically 0 to 15% below the measured edge of absorption, by our tests."], "caution": "Some of these results are doubtful; see the notes after them.", "values": {"net_doping_per_cm3": [1e+18, 1e+19, 1e+20, 1e+21], "seebeck_coefficient_microvolt_per_K": {"300 K": [-501, -306, -129, -37], "600 K": [-590, -392, -202, -79], "900 K": [-651, -453, -261, -117]}, "seebeck_coefficient_with_scattering_by_density_of_states_microvolt_per_K": {"300 K": [-443, -250, -90, 4], "600 K": [-536, -339, -152, -19], "900 K": [-590, -392, -200, -56]}, "seebeck_coefficient_by_axis_microvolt_per_K": {"a": {"300 K": [-512, -317, -138, -35], "600 K": [-600, -402, -210, -82], "900 K": [-659, -462, -268, -120]}, "b": {"300 K": [-437, -238, -39, -74], "600 K": [-497, -298, -98, -65], "900 K": [-548, -349, -154, -71]}, "c": {"300 K": [-494, -298, -119, -43], "600 K": [-575, -377, -186, -67], "900 K": [-632, -434, -242, -102]}}, "conductivity_over_relaxation_time_1e18_per_ohm_m_s": {"300 K": [0.028, 0.28, 2.5, 14], "600 K": [0.023, 0.23, 2.1, 14], "900 K": [0.019, 0.19, 1.8, 13]}, "conductivity_over_relaxation_time_by_axis_1e18_per_ohm_m_s": {"a": {"300 K": [0.06, 0.59, 5.7, 35], "600 K": [0.052, 0.52, 5.0, 35], "900 K": [0.045, 0.45, 4.3, 34]}, "b": {"300 K": [0.0082, 0.077, 0.41, 0.2], "600 K": [0.0035, 0.033, 0.23, 0.31], "900 K": [0.0018, 0.018, 0.14, 0.35]}, "c": {"300 K": [0.017, 0.17, 1.4, 6.1], "600 K": [0.012, 0.12, 1.1, 5.9], "900 K": [0.0095, 0.094, 0.88, 5.6]}}, "fermi_level_above_the_conduction_band_bottom_eV": {"300 K": [-0.09, -0.02, 0.06, 0.27], "600 K": [-0.23, -0.11, 0.02, 0.25], "900 K": [-0.41, -0.23, -0.04, 0.22]}, "conductivity_mass_in_electron_masses": {"300 K": [1.0, 1.0, 1.1, 2.0], "600 K": [1.2, 1.3, 1.3, 2.1], "900 K": [1.5, 1.5, 1.6, 2.1]}, "seebeck_mass_in_electron_masses": {"300 K": [1.1, 1.1, 1.1, 1.2], "600 K": [1.1, 1.1, 1.1, 1.4], "900 K": [1.1, 1.1, 1.2, 1.5]}, "highest_power_factor_over_relaxation_time_1e10_W_per_m_K2_s": {"300 K": 4.3, "600 K": 9.0, "900 K": 18}, "doping_at_that_power_factor_per_cm3": {"300 K": 7e+19, "600 K": 2e+20, "900 K": 1e+21}, "seebeck_coefficient_at_that_power_factor_microvolt_per_K": {"300 K": -156, "600 K": -162, "900 K": -117}, "gap_of_these_bands_eV": 3.43}, "structure": {"cell": {"a": 3.958, "b": 27.316, "c": 5.702}, "sites": [["Sr", "4c", 0, 0.2865, 0.25], ["Sr", "4c", 0, 0.5533, 0.25], ["Ta", "4c", 0, 0.1597, 0.25], ["Ta", "4c", 0, 0.945, 0.25], ["O", "4a", 0, 0, 0], ["O", "4c", 0, 0.453, 0.25], ["O", "4c", 0, 0.6493, 0.25], ["O", "8f", 0, 0.0992, 0.0079], ["O", "8f", 0, 0.2063, 0.0119]], "relaxed_in": "r²SCAN", "starting_structure": "a calculated one from the Materials Project"}, "ground_state": {"method": "r²SCAN", "program": "dft", "energy_above_hull_meV_per_atom": 0, "magnetic_order": "none"}, "notes_on_the_results": {"notes": ["The bands have a gap of 3.43 eV, against a gap of 3.48 eV without spin–orbit coupling.", "The sums count the calculated bands' states within 1.2 eV of the band edges, with BoltzTraP2's limit on the Fermi function's argument (fd._FD_XMAX) set to 60. For the second set, our script finds the mean squared velocity at each energy in bins of 0.005 meV, on up to eight randomly shifted k-meshes.", "BoltzTraP2 interpolated the bands from 521 k-points that symmetry leaves distinct, and misses further points near the edges by about 1 meV. The crystal's lattice planes lie up to 13.7 Å apart, so each k-point near a band edge was put on a line of 16 across the zone, at right angles to those planes. As a check, the sums were repeated with lines of half as many, and with a Fourier series that is smoother from one line to the next, each time with other random shifts. That changes the given tables of Seebeck coefficients and conductivities by 1% or less, with a coefficient's size taken as at least 86 μV/K and at most 500.", "The values without an axis are for grains of all orientations side by side. It can conduct under 5% as well along b as it does at best, so the coefficient there is of little use.", "The highest power factor is sought among the dopings of 10¹⁷ to 10²¹ per cm³ that give the coefficient the carriers' own sign, and leave the Fermi level within 0.5 eV of the gap. At 900 K it is still rising at one of those limits."]}, "run_times": {"this_property": ["r²SCAN+SOC single point with band energies, 5 runs (22 atoms, 40 k-points): from 15 s (bands at 4 k-points) to 4.0 min (bands at 206 k-points) on 16 vCPUs, summing to 9.4 min.", "BoltzTraP2, band interpolation and Boltzmann transport, 3 runs (22 atoms, 18 bands): from 17 s (289 irreducible k-points) to 31 s (521 irreducible k-points) on 4 vCPUs (AMD EPYC), summing to 72 s.", "Together these used 2.6 vCPU-hours."]}}